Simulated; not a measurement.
{"formula": "Ca4IrGa", "space_group": "C2/c", "property": "optical response and colour of a metal", "method": {"name": "r²SCAN", "program": "dft", "known_error": "In our tests on 21 metals, its reflectance near 633 nm missed the measured one by 4 percentage points in the median, but by 19 to 28 in copper, TiN and AuAl₂, and in an earlier test by 38 in VN."}, "notes": ["The spectrum is that of independent particles, without local fields or spin–orbit coupling. The free electrons' damping isn't calculated, but taken as 0.1 eV. The transitions between bands are smeared by 0.1 eV, and their lifetimes, which would smooth peaks and dips, are left out.", "A reflectance is a flat surface's at normal incidence, and the colour is that of its mirror reflection in daylight. They and ε are means over polarisations. The film is free-standing and has that mean ε, and the sunlight is AM1.5G. The sphere is far smaller than the wavelength, and a value for a range is a mean over photon energy. The dip is the lowest clear local minimum from 390 to 750 nm, and its place is only rough.", "The lowest plasmon is taken as the first energy at which ε₁ rises through zero with an ε₂ under 2, or under 5 if that zero is sharp. The strongest peak of energy loss can lie far higher. Over 8 eV ε₁ often grazes zero, so the plasmon can be many eV wide, and another zero could have counted. Its energy hasn't been tested against measurement."], "structure": {"cell": {"a": 9.097, "b": 13.551, "c": 6.167, "beta": 116.58}, "sites": [["Ca", "8f", 0.1175, 0.1703, 0.0758], ["Ca", "8f", 0.2108, 0.4349, 0.3094], ["Ir", "4e", 0, 0.002, 0.25], ["Ga", "4e", 0, 0.6347, 0.25]], "relaxed_in": "r²SCAN", "starting_structure": "a calculated one from the Alexandria database"}, "values": {"unscreened_plasma_energy_of_free_electrons_eV": 2.14, "least_unscreened_plasma_energy_over_polarisations_eV": 1.96, "polarisation_of_plasmon_and_onset": "in the direction in which the crystal conducts best", "lowest_plasmon_eV": 10.79, "interband_onset_eV": null, "reflectance_percent": {"450 nm": 46, "550 nm": 55, "633 nm": 59, "650 nm": 60}, "permittivity_at_633_nm": {"ε1": -6.3, "ε2": 12}, "dip_in_reflectance": {"wavelength_nm": 410, "reflectance_percent": 40}, "interband_ε2": {"0.5 eV": 60, "0.75 eV": 50, "1 eV": 35, "1.25 eV": 26, "1.5 eV": 20, "2 eV": 12, "3 eV": 6.2, "5 eV": 4.5}, "plasmonic_quality_−ε1/ε2_at_633_nm": 0.52, "colour_CIELAB": {"L*": 79, "a*": 0, "b*": 9, "C*": 9}, "sunlight_absorbed_by_an_opaque_piece_percent": 42, "daylight_through_a_10_nm_film_percent": 40, "width_of_hyperbolic_range_eV": 0.0, "absorption_of_a_small_sphere_in_water_um2_per_um3": {"400 to 700 nm": 31, "700 to 1350 nm": 6.2}, "mean_interband_ε2_from_800_to_2500_nm": 38}, "ground_state": {"method": "r²SCAN", "program": "dft", "energy_above_hull_meV_per_atom": 26, "magnetic_order": "none"}, "notes_on_the_results": {"notes": ["The free electrons' plasma energy is 2.14 eV (2.4 at 5° from c, 2.0 along b and 2.0 nearly perpendicular to the bc plane). The plasmon is given for light polarised in the direction in which the crystal conducts best. That polarisation's ε₁ first rises through zero at 0.38 eV, but with an ε₂ of 76 that is too damped to count as a plasmon. The lowest zero that is sharp, or has little loss, is the plasmon at 10.79 eV.", "Up to 8 eV, the mean ε₂ of the transitions between bands has local peaks of 61 at 0.5 eV and 6.6 at 4.2 eV. For light polarised in the direction in which the crystal conducts best, the ε₂ of the transitions between bands is already over 1 at 0.3 eV, the lowest energy that is looked at, so no onset is given. A clear window, in which it stays under 1 just above the plasmon, is looked for only where the plasmon lies under 5 eV.", "At 633 nm, depending on the polarisation, the reflectance runs from 55 to 63%, a contrast of 8 points.", "Between 0.5 and 5 eV, a small sphere of it in water absorbs with its most prominent peak at 3.48 eV, where its cross-section for each volume is 73 μm² per μm³ and ε is −1.9 + 3.8i for the polarisation that absorbs most. By 5 eV that cross-section has risen further, to 88. The sphere's plasmon needs ε₁ near −3.5 and a small ε₂.", "From 3.54 eV to 4.24 eV, ε₁ is negative for one polarisation and positive for another, and that is the widest of several such stretches. But to count as hyperbolic it has to be larger in size than ε₂ in both, and no such range is 0.05 eV wide. Within that stretch it comes nearest at 3.94 eV, where ε is −1.5 + 3.6i at 14° from c and 1.7 + 4.2i along b."]}, "run_times": {"this_property": ["r²SCAN single point with independent-particle optics (12 atoms, 200 k-points, 100-point k-mesh for the optics, 214 bands, k·p interpolation between the k-points): 72 s on 16 vCPUs (AMD EPYC)."]}}